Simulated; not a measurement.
{"material": "ScRh3", "space_group": "Pm-3m (221)", "method": "Plane-wave PAW DFT in our DFT code, on a perfect, fully ordered crystal, which may really be disordered, or stable only at another pressure or temperature. The main method, r²SCAN, relaxed it at 0 K within its space group, and searched its primitive cell for a lower electronic or magnetic state. Its Fermi surface is in r²SCAN, PBEsol, LAK (the meta-GGA of Lebeda, Aschebrock and Kümmel), HSE06 and r²SCAN with spin–orbit coupling, all from that structure and any moments, with no further search. Spin–orbit coupling is left out unless it's named. The interpolated bands were cut into sheets at a row of energies, for a thermal mean at 295 K, and Chambers's formula was summed over the electrons' semiclassical orbits on them, without magnetic breakdown. Except in any section on phonons, the scattering isn't calculated. Every state is assumed to have either the same mean free path λ or the same relaxation time, whose size then cancels from the weak-field Hall coefficient. In r²SCAN, PBEsol, LAK and r²SCAN with spin–orbit coupling the sheets are the program's coarser ones, since the run with the usual ones failed. The Hall tensors for assumed scattering in r²SCAN, PBEsol, LAK and r²SCAN with spin–orbit coupling, at 295 K, and any bands' parts of them, come instead from further runs, in which our own code summed the weak-field limit of Chambers's formula over the sheets' triangles, with no orbits. Those sheets were cut at the usual accuracy, though in r²SCAN, PBEsol, LAK and r²SCAN with spin–orbit coupling without the program's optional refinement.", "definitions": "The Hall tensor R is that of E = (R B) × J, and is negative for electrons. Its mean is a third of its trace. The Hall density is 1/|eR|, from that mean, and counts the carriers only for a single round pocket. ρλ is the resistivity times an equal path, and its mean is that of the mean conductivity. The Hall mobility is the size of the mean R over the mean resistivity, so in an anisotropic metal it mixes directions. It's left out where the anisotropy is extreme, or puts it above the mobility for every choice of axes. The ballistic conductance is per area of the named plane. x lies along a, y in the plane of a and b, and z at right angles to both.", "tests": "Our tests, as shares of a Hall tensor's largest component (or of 0.5e-10 m³/C, if that is more), for assumed scattering: in the main method, finer meshes and sheets moved about 4,000 metals' tensors at 0 K by a median 0.3%, about one in 100 by over 10%, and the worst by 56%. Our own sum over the triangles stands in for the orbits where the usual sheets failed, where ρλ differs over tenfold between directions, or where the tensors at 0 and 295 K lie very far apart. In PBEsol, VASP with BoltzTraP2 repeated 131 cells of up to 8 atoms within a median 2.5% for equal paths and 5% for equal times, though a tenth were over about 20% off, and the worst 73%. The finer settings moved the mean transverse magnetoresistance at 100 T nm by a median 0.3% of itself and up to 20%, where it's over 0.001%. HSE06's k-mesh is twice as coarse as the others', and neither it nor the phonons' meshes were tested.", "lab_check": "Our Hall coefficients missed their lab check, which was fixed beforehand for equal paths. In 15 nonmagnetic compounds at room temperature, two of them silicides and none an aluminide, the main method's differed from the measured ones by a median 59%, with one sign wrong, and 5 of 14 elements' signs were wrong too. For equal times the compounds' differed by 57%, with no sign wrong. With the phonons' own scattering they differed by 39%, with no sign wrong, in the 14 that gave a value. Most of the measurements are of films or were read off figures, and three doubtful ones were left out. Other studies of three of our worst misses, which we looked for only afterwards, differ from those used by up to tenfold and lie nearer to ours, so these figures may overstate our errors up to twofold.", "series": ["Crystals in Pm-3m with 3 Rh and 1 X in the primitive cell: Hall coefficients", "Crystals in Pm-3m with 1 Sc and 3 X in the primitive cell: Hall coefficients"], "doubts": ["Some of these results are doubtful; see the notes after them."], "with_the_phonons'_scattering": {"method": "The linearised Boltzmann equation was solved at 295 K, at each functional's own 0 K lattice and without spin–orbit coupling, with harmonic phonons and their couplings from density-functional perturbation theory. It leaves out thermal expansion, anharmonicity, defects and all other scattering. The mean free path is ρλ over the resistivity, averaged over three axes.", "by_method": {"r²SCAN": {"Hall_coefficient_1e-10_m3_C": 2.15, "resistivity_uohm_cm": 14.1, "mean_free_path_nm": 5.29, "Hall_mobility_cm2_V_s": 15.0, "cell_lengths_A": [3.897, 3.897, 3.897]}, "PBEsol": {"Hall_coefficient_1e-10_m3_C": 2.01, "resistivity_uohm_cm": 13.8, "mean_free_path_nm": 5.13, "Hall_mobility_cm2_V_s": 15.0, "cell_lengths_A": [3.872, 3.872, 3.872]}, "RPBE": {"Hall_coefficient_1e-10_m3_C": 2.23, "resistivity_uohm_cm": 16.2, "mean_free_path_nm": 4.69, "Hall_mobility_cm2_V_s": 14.0, "cell_lengths_A": [3.956, 3.956, 3.956]}}, "the_resistivity's_lab_check": "This method missed its lab check. At room temperature the main method differed from the measured phonon-limited resistivities of 10 compounds by a factor of 1.6 on average (7 too low). Studies of one compound can differ by 70%. It differed from 16 less certain values, most of which include defects' resistance, by a factor of 1.9 on average (15 too low)."}, "Hall_coefficient_at_295_K_for_assumed_scattering_1e-10_m3_C": {"r²SCAN": {"equal_mean_free_paths": -0.197, "equal_relaxation_times": 1.16}, "PBEsol": {"equal_mean_free_paths": -0.234, "equal_relaxation_times": 1.11}, "LAK": {"equal_mean_free_paths": -0.203, "equal_relaxation_times": 1.18}, "HSE06": {"equal_mean_free_paths": 0.113, "equal_relaxation_times": 1.44}, "r²SCAN with spin–orbit coupling": {"equal_mean_free_paths": -0.116, "equal_relaxation_times": 1.58}}, "its_mean_for_equal_paths": {"sign": "The methods disagree on its sign.", "range_across_methods_1e-10_m3_C": 0.347, "as_percent_of_their_mean_size": 200.0, "equal_times_give_the_opposite_sign_in": ["r²SCAN", "PBEsol", "LAK", "r²SCAN with spin–orbit coupling"]}, "from_that_mean": {"HSE06": {"sign": "as of holes", "Hall_density_1e22_per_cm3": 55.2, "Hall_density_per_atom": 8.16, "Hall_mobility_for_each_nm_of_path_cm2_V_s": 0.144}}, "by_band_in_r²SCAN_for_equal_paths": {"about": "The bands near the Fermi level, upwards in energy, but for those with next to no part. Two that a screw axis sticks together on a face of the zone count as one.", "bands": [{"percent_of_the_conductivity": 9.2, "part_of_the_mean_Hall_coefficient_1e-10_m3_C": 0.376}, {"percent_of_the_conductivity": 10.7, "part_of_the_mean_Hall_coefficient_1e-10_m3_C": 0.405}, {"percent_of_the_conductivity": 22.9, "part_of_the_mean_Hall_coefficient_1e-10_m3_C": 0.599}, {"percent_of_the_conductivity": 42.7, "part_of_the_mean_Hall_coefficient_1e-10_m3_C": -0.971}, {"percent_of_the_conductivity": 14.5, "part_of_the_mean_Hall_coefficient_1e-10_m3_C": -0.607}]}, "magnetoresistance": {"about": "The rise of the resistivity in a field, in % and to no finer than 0.001, for equal paths. It depends only on the field times the path. A mean is over fields and currents along x, y and z. These values have no lab check.", "transverse_mean": {"r²SCAN": {"100 T nm": 0.99, "1000 T nm": 33.0}, "PBEsol": {"100 T nm": 1.2, "1000 T nm": 36.0}, "LAK": {"100 T nm": 0.76, "1000 T nm": 29.0}, "HSE06": {"100 T nm": 0.67, "1000 T nm": 28.0}, "r²SCAN with spin–orbit coupling": {"100 T nm": 0.7, "1000 T nm": 32.0}}, "longitudinal_mean": {"r²SCAN": {"100 T nm": 0.35, "1000 T nm": 4.0}, "PBEsol": {"100 T nm": 0.48, "1000 T nm": 6.1}, "LAK": {"100 T nm": 0.2, "1000 T nm": 2.7}, "HSE06": {"100 T nm": 0.2, "1000 T nm": 2.9}, "r²SCAN with spin–orbit coupling": {"100 T nm": 0.17, "1000 T nm": 3.3}}}, "Fermi_surface": {"r²SCAN": {"rho_lambda_1e-16_ohm_m2": 7.47, "mean_speed_1e5_m_s": 5.44, "ballistic_conductance_1e15_S_m2": {"(001)": 1.03, "(110)": 0.988, "(111)": 0.99}}, "PBEsol": {"rho_lambda_1e-16_ohm_m2": 7.21, "mean_speed_1e5_m_s": 5.02, "ballistic_conductance_1e15_S_m2": {"(001)": 1.06, "(110)": 1.02, "(111)": 1.02}}, "LAK": {"rho_lambda_1e-16_ohm_m2": 7.69, "mean_speed_1e5_m_s": 5.66, "ballistic_conductance_1e15_S_m2": {"(001)": 1.0, "(110)": 0.96, "(111)": 0.965}}, "HSE06": {"rho_lambda_1e-16_ohm_m2": 7.83, "mean_speed_1e5_m_s": 6.71, "ballistic_conductance_1e15_S_m2": {"(001)": 0.964, "(110)": 0.948, "(111)": 0.958}}, "r²SCAN with spin–orbit coupling": {"rho_lambda_1e-16_ohm_m2": 7.6, "mean_speed_1e5_m_s": 5.1, "ballistic_conductance_1e15_S_m2": {"(001)": 1.02, "(110)": 0.965, "(111)": 0.975}}}, "at_0_K": {"Hall_coefficient_1e-10_m3_C": {"r²SCAN": {"equal_mean_free_paths": -0.153, "equal_relaxation_times": 1.14}}, "largest_change_of_a_component_with_finer_meshes_and_sheets_in_r²SCAN": {"equal_mean_free_paths": {"1e-10_m3_C": 0.002, "percent_of_the_largest_component": 1.2}, "equal_relaxation_times": {"1e-10_m3_C": 0.001, "percent_of_the_largest_component": 0.1}}}, "copper_calculated_likewise": {"Hall_coefficient_at_295_K_1e-10_m3_C": {"with_the_phonons'_scattering": {"r²SCAN": -0.399, "PBEsol": -0.389, "RPBE": -0.477}, "equal_mean_free_paths": {"r²SCAN": -0.357, "PBEsol": -0.358, "LAK": -0.35, "HSE06": -0.375}, "equal_relaxation_times": {"r²SCAN": -0.452, "PBEsol": -0.453, "LAK": -0.444, "HSE06": -0.472}}, "transverse_magnetoresistance_at_100_T_nm_percent": {"r²SCAN": 0.027, "PBEsol": 0.027, "LAK": 0.027, "HSE06": 0.028}}, "structure_in_r²SCAN": {"conventional_cell": {"lengths_A": [3.8966, 3.8966, 3.8966], "angles_deg": [90.0, 90.0, 90.0]}, "primitive_vectors_A": [[3.8966, 0.0, 0.0], [0.0, 3.8966, 0.0], [0.0, 0.0, 3.8966]], "fractional_sites": [["Sc", 0.0, 0.0, 0.0], ["Rh", 0.0, 0.5, 0.5], ["Rh", 0.5, 0.0, 0.5], ["Rh", 0.5, 0.5, 0.0]]}, "notes_on_the_results": {"doubts": ["In HSE06 the program warned of a possible lower state, with a gap or unpaired spins, though true metals can get that warning too. None was searched for.", "The mean Hall coefficient's sign depends on the scattering: r²SCAN's for equal paths is the opposite of that for equal times and the phonons' own scattering in r²SCAN, PBEsol and RPBE, and so may be wrong.", "In r²SCAN its bands' parts of the mean Hall coefficient for equal paths nearly cancel, so unequal scattering could change even its sign."]}, "run_times": ["r²SCAN relaxation of the crystal, with a search for lower electronic states, in our DFT code (4 atoms): 21 s on 32 vCPUs (AMD EPYC).", "r²SCAN Fermi sheets at 295 K, with their orbits in a magnetic field, in our DFT code, in which at least one calculation stopped for want of memory: 17 s on 16 vCPUs (AMD EPYC).", "r²SCAN Fermi sheets at 295 K, with their orbits in a magnetic field, in our DFT code (4 atoms): 63 s on 16 vCPUs (AMD EPYC).", "r²SCAN Fermi sheets at 0 K, with their orbits in a magnetic field, in our DFT code, 2 runs (4 atoms): 44 to 47 s each on 16 vCPUs (AMD EPYC, AMD EPYC 9755).", "PBEsol Fermi sheets at 295 K, with their orbits in a magnetic field, in our DFT code, in which at least one calculation stopped for want of memory: 13 s on 16 vCPUs (AMD EPYC).", "PBEsol Fermi sheets at 295 K, with their orbits in a magnetic field, in our DFT code (4 atoms): 21 s on 16 vCPUs (AMD EPYC 9R45).", "LAK Fermi sheets at 295 K, with their orbits in a magnetic field, in our DFT code, in which at least one calculation stopped for want of memory: 13 s on 16 vCPUs (AMD EPYC 9R45).", "LAK Fermi sheets at 295 K, with their orbits in a magnetic field, in our DFT code (4 atoms): 38 s on 16 vCPUs (Intel Xeon).", "HSE06 Fermi sheets at 295 K, with their orbits in a magnetic field, in our DFT code (4 atoms): 267 s on 16 vCPUs (Intel Xeon).", "r²SCAN with spin–orbit coupling Fermi sheets at 295 K, with their orbits in a magnetic field, in our DFT code, in which at least one calculation stopped for want of memory: 38 s on 16 vCPUs (AMD EPYC 9755).", "r²SCAN with spin–orbit coupling Fermi sheets at 295 K, with their orbits in a magnetic field, in our DFT code (4 atoms): 72 s on 16 vCPUs (Intel Xeon).", "r²SCAN phonons and their Hall coefficient, in our DFT code (4 atoms): 640 s on 32 vCPUs (AMD EPYC 9755).", "PBEsol relaxation of the crystal, with a search for lower electronic states, in our DFT code (4 atoms): 44 s on 32 vCPUs (Intel Xeon).", "PBEsol phonons and their Hall coefficient, in our DFT code (4 atoms): 800 s on 32 vCPUs (Intel Xeon).", "RPBE relaxation of the crystal, with a search for lower electronic states, in our DFT code (4 atoms): 32 s on 32 vCPUs (Intel Xeon).", "RPBE phonons and their Hall coefficient, in our DFT code (4 atoms): 314 s on 32 vCPUs (Intel Xeon).", "r²SCAN Fermi sheets at 295 K, for the sum over their triangles, in our DFT code (4 atoms): 22 s on 16 vCPUs (Intel Xeon).", "PBEsol Fermi sheets at 295 K, for the sum over their triangles, in our DFT code (4 atoms): 225 s on 16 vCPUs (Intel Xeon).", "LAK Fermi sheets at 295 K, for the sum over their triangles, in our DFT code (4 atoms): 35 s on 16 vCPUs (AMD EPYC).", "r²SCAN with spin–orbit coupling Fermi sheets at 295 K, for the sum over their triangles, in our DFT code (4 atoms): 138 s on 16 vCPUs (Intel Xeon)."]}